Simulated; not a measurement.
{"formula": "SrIn4", "space_group": "I4/mmm", "property": "phonon spectrum", "method": {"name": "harmonic phonons by finite displacements in r²SCAN", "program": "Our DFT code for the forces and phonopy 4.13 for the interpolation, with our own scripts for the force constants and sums", "known_error": "In our tests of r²SCAN, 11 of 136 crystals with a measured structure had an imaginary mode, and in 7 crystals whose lowest mode was at 20i to 73i cm⁻¹, VASP's lay within 9 cm⁻¹ of it."}, "notes": ["The force constants are from frozen waves at 10 distinct wavevectors, on a superlattice that is at least 13 Å across. The softest waves were calculated again with more k-points.", "The electrons are smeared by 0.15 eV, which weakens any anomaly that comes from the Fermi surface.", "The zone's boundary is listed only where a wave doubles the cell.", "In a metal an imaginary mode can depend on the functional: in our test on a compound without moments, one of about 70i cm⁻¹ in r²SCAN was a real 75 in PBEsol.", "The k-points can move a metal's low modes far: in our tests a denser mesh raised one by half in one metal, and made a large imaginary one real in another.", "The dispersion's lines are in the reciprocal axes of the conventional cell, and run from Γ up to the wave that doubles the primitive cell. A point with * is interpolated, which is least sure for the lowest branches, and can make a real mode imaginary.", "A negative frequency is an imaginary one.", "Wavevectors q are in the reciprocal axes of the conventional cell."], "caution": "Some of these results are doubtful; see the notes after them.", "structure": {"cell": {"a": 4.905, "c": 12.128}, "sites": [["Sr", "2a", 0, 0, 0], ["In", "4d", 0, 0.5, 0.25], ["In", "4e", 0, 0, 0.3856]], "relaxed_in": "r²SCAN", "starting_structure": "a calculated one from the Materials Project"}, "values": {"has_imaginary_modes": true, "most_imaginary_frequency_cm-1": -21, "most_imaginary_at": "Γ", "highest_frequency_cm-1": 183, "optical_frequencies_at_gamma_cm-1": [-21, -21, 62, 69, 69, 92, 119, 119, 137, 138, 138, 178], "frequencies_at_zone_boundary_cm-1": {"q = (0, 0, 1)": [12, 12, 32, 32, 60, 67, 67, 88, 90, 100, 117, 117, 141, 141, 177], "q = (1/2, 1/2, 0)": [28, 43, 44, 62, 64, 70, 82, 83, 101, 101, 108, 127, 133, 144, 183], "q = (1/2, 0, 1/2)": [33, 34, 38, 52, 61, 64, 70, 76, 98, 120, 123, 127, 128, 134, 180]}, "dispersion_cm-1": {"(ζ, 0, 0)": {"ζ = 0": [-21, -21, 0, 0, 0, 62, 69, 69, 92, 119, 119, 137, 138, 138, 178], "ζ = 1/4*": [21, 22, 29, 44, 45, 57, 68, 69, 88, 121, 123, 130, 134, 138, 178], "ζ = 1/2": [34, 38, 42, 56, 57, 64, 69, 73, 95, 121, 123, 127, 128, 134, 180], "ζ = 3/4*": [32, 33, 34, 47, 65, 66, 70, 82, 89, 103, 121, 127, 133, 137, 179], "ζ = 1": [12, 12, 32, 32, 60, 67, 67, 88, 90, 100, 117, 117, 141, 141, 177]}, "(ζ, ζ, 0)": {"ζ = 0": [-21, -21, 0, 0, 0, 62, 69, 69, 92, 119, 119, 137, 138, 138, 178], "ζ = 1/8*": [12, 18, 22, 26, 35, 59, 68, 69, 89, 118, 123, 133, 134, 139, 178], "ζ = 1/4": [22, 37, 42, 55, 57, 62, 67, 72, 85, 116, 125, 129, 129, 141, 180], "ζ = 3/8*": [27, 44, 45, 58, 64, 69, 75, 83, 91, 110, 112, 127, 132, 143, 182], "ζ = 1/2": [28, 43, 44, 62, 64, 70, 82, 83, 101, 101, 108, 127, 133, 144, 183]}, "(0, 0, ζ)": {"ζ = 0": [-21, -21, 0, 0, 0, 62, 69, 69, 92, 119, 119, 137, 138, 138, 178], "ζ = 1/4*": [-20, -20, 14, 14, 24, 64, 68, 68, 91, 119, 119, 133, 138, 138, 177], "ζ = 1/2": [-13, -13, 24, 24, 43, 68, 68, 71, 90, 118, 118, 124, 139, 139, 177], "ζ = 3/4*": [7, 7, 30, 30, 56, 67, 67, 80, 90, 110, 118, 118, 140, 140, 177], "ζ = 1": [12, 12, 32, 32, 60, 67, 67, 88, 90, 100, 117, 117, 141, 141, 177]}}, "density_of_states": {"bin_width_cm-1": 10, "percent_of_modes": [0, 1, 4, 10, 7, 7, 15, 7, 6, 4, 3, 6, 11, 12, 1, 0, 0, 4, 3], "percent_imaginary": 0.3}, "mean_frequency_cm-1": null, "zero_point_energy_meV_per_atom": null, "vibrational_entropy_J_per_K_mol_atoms": null, "isochoric_heat_capacity_J_per_K_mol_atoms": null}, "ground_state": {"method": "r²SCAN", "program": "our DFT code", "energy_above_hull_meV_per_atom": 0, "magnetic_order": "none"}, "notes_on_the_results": {"notes": ["There are imaginary modes at 2 of the 10 wavevectors that were calculated. The lowest calculated mode is 21i cm⁻¹ at Γ. It has 100% of its kinetic energy on In, and moves the atoms mostly perpendicular to c. In moves furthest. So the crystal, as calculated, would probably distort at 0 K, unless zero-point motion prevents it. Heat can make such a structure stable, which harmonic phonons can't show.", "The sums over the modes don't count as values, since they need every mode to be real. With every imaginary mode, which is 0.3% of all, taken as a real one of the same size, the sums over the zone give a mean frequency of 88 cm⁻¹, a zero-point energy of 16.5 meV per atom, and at 298 K an entropy of 50.0 and a heat capacity of 24.5 J/(K·mol of atoms). The lowest gap in the spectrum runs from 144 to 177 cm⁻¹."]}, "run_times": {"this_property": ["Our DFT code, r²SCAN single point, 2 runs (5 atoms): 15 s (576 k-points) and 15 s (2,048 k-points) on 4 vCPUs (AMD EPYC).", "Our DFT code, r²SCAN single point, 45 runs: from 13 s (5 atoms, 576 k-points) to 2.8 min (20 atoms, 512 k-points) on 16 vCPUs (AMD EPYC), summing to 33 min.", "phonopy, phonon spectrum and thermal properties from given force constants (5 atoms): 1 s on 4 vCPUs (AMD EPYC).", "phonopy, phonon density of states from given force constants (5 atoms): 1 s on 4 vCPUs (AMD EPYC).", "phonopy, phonon dispersion from given force constants (5 atoms): 1 s on 4 vCPUs (AMD EPYC).", "Together these used 8.9 vCPU-hours."]}}